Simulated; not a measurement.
{"material": "amorphous SiO₂/largely crystalline HfO₂ with an oxide layer of 50% La and 50% Tm", "family": "dipole layers between amorphous silica and largely crystalline hafnia", "design": {"dopant": "La", "codopant": "Tm", "share": 50}, "added_cations_1e14_per_cm2": {"La": 3.63, "Tm": 3.63}, "method": "Learned potentials made this structure. NEP89 quenched the two films, and PET-MAD relaxed them, and then, with every mass set to 25 u, melted the middle of the stack at 5000 K, held it at 3200 K for 4.5 ps, cooled it to 1400 K in 9 ps and then to 100 K, and relaxed it. r²SCAN in our DFT code at 500 eV (PAW, Γ point, dipole correction) then relaxed it for up to 12 steps, towards 0.12 eV/Å. Atoms tagged 0 stayed where the potentials put them, and those tagged 2 moved as one body. The undoped stacks' and crystalline oxides' values were calculated beforehand in our DFT code, with the same PAW files. A threshold shift is the vacuum step of a blank, which is the same stack with a layer of HfO₂, less this stack's. The learned potential is poor for open 4f shells, so it melted Lu in place of Tm, and only the DFT relaxation tells the two apart. There Tm is trivalent, with its 4f electrons held in the core, so their levels are left out of the gap.", "check_against_measurements": "This method missed its check: for six elements, differences between mean shifts were 0.32 V off, where 0.25 was allowed and predicting no change gives 0.44. That supports a large change's direction, and not its size. The other quantities are unchecked. No measured shift was compared for Tm.", "limits": "There is no silicon channel, gate metal or fixed charge, and the layer was put at the interface by hand. The potentials have no explicit long-range electrostatics. PET-MAD's energies favour large dipoles more than r²SCAN's do, so it probably exaggerates differences between layers. The slab's free faces can set its gap. The melt's height is fixed by an assumed volume for each oxide, which the added thickness mostly repeats.", "note": "This is one small glass. Its step scatters from glass to glass by 0.6 to 1.2 V, depending on the layer, so only the mean of many is a prediction. A state's shares are as our DFT code divides it among the atoms, and another division would give other shares.", "caution": "Some of these results are doubtful; see the notes after them.", "zero_of_the_shifts": "The blank only adds HfO₂ to HfO₂, which should shift nothing, yet its vacuum step lies 0.26 ± 0.05 V from that of the stack with no layer, for an unknown cause. So the zero of these shifts is unsure by about that much, and those from the blank were mostly more negative than the measured ones.", "threshold_shift_of_all_cells_V": {"mean": -0.441, "standard_error": 0.075, "cells": 128, "mean_from_the_stack_with_no_layer": -0.177}, "r2SCAN": {"vacuum_step_hafnia_less_silica_eV": -1.208, "slab_gap_eV": 4.091, "highest_filled_state_shares": {"Si": 0.0, "O": 0.95, "Hf": 0.02, "La": 0.03, "Tm": 0.01}, "lowest_empty_state_shares": {"Si": 0.01, "O": 0.51, "Hf": 0.42, "La": 0.04, "Tm": 0.03}, "threshold_shift_V": -0.704, "largest_force_left_eV_per_angstrom": 0.114, "dopants": {"La": {"effective_coordination_number": 5.24, "oxygen_bond_angstrom": 2.442, "share_of_its_oxygens_on_Si": 0.36, "share_of_its_oxygens_on_Hf": 0.64}, "Tm": {"effective_coordination_number": 4.75, "oxygen_bond_angstrom": 2.196, "share_of_its_oxygens_on_Si": 0.47, "share_of_its_oxygens_on_Hf": 0.47}}, "Si_O_Si_bridges": 41, "oxygens_on_one_Si": 14, "O_O_bonds": 0}, "structure_from_the_learned_potentials": {"cell_angstrom": [10.5, 10.5, 29.0], "elements": "Si Si O O O O Si Si O Si Si Si O O Si O O O O O Si Si Si O Si Si O O Si Si O Si O O O O O Si Si O O O O O O O O O O O Si O Si O O O Si O O O Si O O O O O O O O Si Si O O O O O O O O Hf Hf O Hf Hf O O Hf O O Hf Hf O O O Hf O O O O O O O Hf O O Hf Hf Hf Hf O O Hf Hf O O O Hf Hf O O O O O O Hf O O Hf Hf O O O O Hf O O Hf O O O Hf O Hf O O La O O La Tm O O O O O O O O La La O Tm Tm Tm", "tags": "01010001011101111101010101100000111011110001101110110101101000011001101012222211222222211221121212121111111222211221222111212212121221111122111111111111111111111111", "positions_angstrom": [[0.085, 1.847, 6.09], [1.263, 8.394, 9.198], [5.733, 1.923, 8.752], [1.068, 2.324, 11.637], [9.48, 2.924, 5.458], [9.494, 8.159, 6.029], [8.336, 3.964, 6.085], [2.397, 9.819, 11.666], [6.788, 7.422, 5.8], [4.083, 1.836, 12.607], [6.904, 0.879, 9.374], [7.098, 1.939, 12.199], [6.843, 3.628, 5.511], [4.283, 5.589, 10.634], [5.085, 7.055, 10.731], [3.898, 3.375, 12.004], [6.522, 7.116, 9.993], [1.201, 10.401, 12.705], [8.656, 5.58, 5.981], [10.144, 7.165, 12.533], [0.212, 9.227, 6.381], [0.437, 3.687, 11.083], [4.4, 2.756, 8.357], [9.871, 4.154, 12.219], [8.275, 7.118, 6.461], [9.581, 7.201, 11.011], [1.822, 9.606, 10.16], [4.267, 8.167, 5.018], [3.259, 9.254, 5.768], [3.869, 7.798, 8.137], [1.657, 8.867, 5.657], [5.261, 3.991, 5.772], [2.231, 4.511, 16.586], [8.697, 5.834, 10.804], [2.742, 8.368, 12.234], [4.216, 2.88, 5.146], [5.295, 7.184, 12.318], [7.513, 8.22, 9.339], [8.359, 4.699, 11.932], [3.464, 3.34, 9.506], [1.594, 2.156, 5.54], [10.28, 0.24, 5.894], [2.362, 7.375, 8.564], [4.388, 8.086, 9.664], [3.534, 0.553, 11.737], [8.092, 7.309, 8.082], [8.359, 1.516, 9.05], [5.646, 1.875, 13.02], [7.371, 3.437, 11.518], [3.715, 9.208, 7.339], [3.285, 5.296, 15.569], [8.634, 8.44, 10.51], [5.203, 6.975, 5.697], [7.611, 5.354, 13.203], [8.313, 3.641, 7.666], [6.77, 0.911, 10.983], [0.501, 9.857, 14.122], [0.012, 2.103, 7.691], [0.358, 7.335, 10.027], [4.516, 6.73, 7.137], [3.172, 1.799, 5.817], [5.078, 5.465, 5.072], [3.427, 1.845, 7.428], [1.748, 4.716, 11.0], [10.085, 3.55, 9.724], [3.462, 0.288, 5.261], [4.916, 3.97, 7.384], [9.51, 9.351, 14.045], [6.933, 9.751, 8.959], [9.313, 2.744, 8.559], [3.325, 4.3, 10.776], [0.502, 9.185, 7.999], [3.191, 1.852, 13.984], [4.282, 4.294, 22.169], [1.806, 2.538, 23.927], [4.615, 6.043, 23.981], [9.865, 2.536, 23.981], [1.806, 6.041, 23.928], [5.633, 6.142, 20.071], [9.272, 2.673, 18.505], [3.172, 9.54, 22.454], [7.055, 9.542, 23.925], [5.76, 7.789, 23.555], [0.508, 4.286, 23.556], [4.282, 0.791, 22.17], [1.755, 7.791, 21.968], [0.507, 7.787, 23.555], [3.366, 6.859, 16.078], [5.523, 8.109, 18.102], [0.511, 0.786, 23.557], [8.423, 9.539, 22.454], [2.907, 0.82, 18.21], [2.744, 6.198, 20.245], [9.535, 0.788, 22.169], [1.838, 0.851, 19.855], [7.005, 7.787, 21.968], [2.686, 8.423, 18.096], [1.806, 9.538, 23.927], [5.619, 0.953, 18.502], [7.056, 6.042, 23.928], [8.537, 0.666, 18.277], [0.605, 6.442, 15.431], [9.489, 9.363, 18.534], [9.573, 2.75, 16.55], [0.4, 2.108, 19.395], [1.817, 7.934, 19.847], [9.175, 6.005, 18.464], [3.171, 6.043, 22.454], [5.758, 0.789, 23.556], [4.614, 9.539, 23.981], [7.053, 2.538, 23.926], [4.332, 9.778, 18.542], [0.142, 4.471, 16.129], [9.866, 6.037, 23.979], [1.755, 4.29, 21.971], [8.84, 5.587, 16.437], [8.422, 2.536, 22.455], [8.422, 6.038, 22.454], [4.612, 2.543, 23.982], [3.033, 9.565, 20.327], [7.865, 2.506, 20.197], [0.381, 7.204, 18.498], [9.532, 4.285, 22.17], [5.23, 3.956, 18.399], [3.172, 2.542, 22.454], [7.005, 0.789, 21.97], [8.19, 7.792, 18.294], [5.757, 4.291, 23.557], [1.238, 2.074, 13.593], [7.002, 4.291, 21.971], [5.676, 9.545, 20.169], [1.755, 0.792, 21.969], [9.533, 7.788, 22.167], [6.668, 7.806, 19.81], [8.231, 6.01, 20.268], [0.715, 3.704, 14.43], [7.003, 0.614, 19.847], [3.047, 2.439, 20.379], [4.284, 7.791, 22.167], [9.865, 9.537, 23.98], [1.447, 7.914, 16.574], [8.218, 9.471, 20.282], [6.505, 4.434, 19.888], [0.062, 4.478, 18.309], [3.099, 5.507, 13.935], [8.294, 0.717, 15.363], [8.233, 1.561, 13.234], [4.622, 4.345, 15.541], [8.482, 7.316, 14.635], [1.65, 6.979, 13.327], [0.511, 9.64, 19.755], [7.87, 4.322, 18.382], [6.666, 2.443, 16.033], [0.414, 0.8, 14.885], [10.409, 9.206, 16.787], [7.209, 9.07, 15.441], [4.482, 10.046, 16.466], [6.255, 6.327, 15.247], [4.501, 1.846, 16.503], [2.51, 4.245, 19.186], [1.589, 8.777, 14.704], [5.379, 8.187, 16.034], [5.417, 5.464, 13.5], [6.584, 4.458, 16.57]]}, "structure_after_r2SCAN": {"cell_angstrom": [10.5, 10.5, 29.0], "elements": "Si Si O O O O Si Si O Si Si Si O O Si O O O O O Si Si Si O Si Si O O Si Si O Si O O O O O Si Si O O O O O O O O O O O Si O Si O O O Si O O O Si O O O O O O O O Si Si O O O O O O O O Hf Hf O Hf Hf O O Hf O O Hf Hf O O O Hf O O O O O O O Hf O O Hf Hf Hf Hf O O Hf Hf O O O Hf Hf O O O O O O Hf O O Hf Hf O O O O Hf O O Hf O O O Hf O Hf O O La O O La Tm O O O O O O O O La La O Tm Tm Tm", "tags": "01010001011101111101010101100000111011110001101110110101101000011001101012222211222222211221121212121111111222211221222111212212121221111122111111111111111111111111", "positions_angstrom": [[0.085, 1.847, 6.09], [1.262, 8.399, 9.2], [5.733, 1.923, 8.752], [1.077, 2.383, 11.607], [9.48, 2.924, 5.458], [9.494, 8.159, 6.029], [8.336, 3.964, 6.085], [2.364, 9.876, 11.667], [6.788, 7.422, 5.8], [4.027, 1.896, 12.607], [6.903, 0.885, 9.371], [7.052, 1.989, 12.166], [6.843, 3.628, 5.511], [4.274, 5.636, 10.694], [5.085, 7.104, 10.725], [3.842, 3.432, 12.012], [6.5, 7.114, 9.947], [1.136, 10.473, 12.652], [8.656, 5.58, 5.981], [10.078, 7.2, 12.516], [0.212, 9.227, 6.381], [0.425, 3.732, 11.051], [4.4, 2.756, 8.357], [9.841, 4.166, 12.187], [8.275, 7.118, 6.461], [9.551, 7.214, 10.986], [1.822, 9.611, 10.156], [4.267, 8.167, 5.018], [3.259, 9.254, 5.768], [3.869, 7.798, 8.137], [1.657, 8.867, 5.657], [5.261, 3.991, 5.772], [2.156, 4.606, 16.546], [8.67, 5.846, 10.775], [2.751, 8.455, 12.282], [4.216, 2.88, 5.146], [5.332, 7.275, 12.299], [7.496, 8.232, 9.319], [8.325, 4.718, 11.908], [3.49, 3.381, 9.506], [1.594, 2.156, 5.54], [10.28, 0.24, 5.894], [2.362, 7.375, 8.564], [4.38, 8.121, 9.658], [3.495, 0.613, 11.731], [8.092, 7.309, 8.082], [8.364, 1.521, 9.061], [5.598, 1.927, 12.981], [7.32, 3.479, 11.467], [3.715, 9.208, 7.339], [3.201, 5.396, 15.523], [8.603, 8.451, 10.496], [5.203, 6.975, 5.697], [7.576, 5.368, 13.182], [8.313, 3.641, 7.666], [6.756, 0.922, 10.978], [0.396, 9.958, 14.052], [0.012, 2.103, 7.691], [0.345, 7.35, 10.026], [4.516, 6.73, 7.137], [3.172, 1.799, 5.817], [5.078, 5.465, 5.072], [3.427, 1.845, 7.428], [1.726, 4.769, 10.946], [10.078, 3.584, 9.696], [3.462, 0.288, 5.261], [4.916, 3.97, 7.384], [9.407, 9.457, 13.937], [6.926, 9.762, 8.941], [9.313, 2.744, 8.559], [3.303, 4.346, 10.767], [0.502, 9.185, 7.999], [3.133, 1.922, 13.982], [4.131, 4.442, 22.117], [1.654, 2.686, 23.875], [4.463, 6.191, 23.929], [9.713, 2.684, 23.93], [1.654, 6.189, 23.876], [5.533, 6.274, 20.009], [9.155, 2.809, 18.455], [3.02, 9.688, 22.402], [6.903, 9.69, 23.874], [5.608, 7.937, 23.504], [0.357, 4.434, 23.505], [4.131, 0.939, 22.118], [1.603, 7.939, 21.916], [0.356, 7.935, 23.503], [3.25, 6.97, 16.005], [5.404, 8.247, 18.045], [0.359, 0.935, 23.505], [8.271, 9.687, 22.402], [2.777, 0.969, 18.153], [2.605, 6.348, 20.205], [9.383, 0.936, 22.117], [1.711, 0.997, 19.798], [6.853, 7.935, 21.916], [2.566, 8.561, 18.034], [1.654, 9.687, 23.875], [5.492, 1.093, 18.471], [6.905, 6.19, 23.876], [8.42, 0.804, 18.224], [0.521, 6.545, 15.391], [9.366, 9.498, 18.481], [9.454, 2.886, 16.51], [0.29, 2.267, 19.337], [1.699, 8.087, 19.79], [9.063, 6.148, 18.41], [3.02, 6.191, 22.402], [5.606, 0.938, 23.504], [4.462, 9.688, 23.929], [6.901, 2.687, 23.874], [4.219, 9.919, 18.492], [0.061, 4.586, 16.093], [9.714, 6.185, 23.927], [1.603, 4.438, 21.919], [8.754, 5.714, 16.386], [8.27, 2.685, 22.403], [8.27, 6.186, 22.402], [4.46, 2.691, 23.93], [2.912, 9.715, 20.272], [7.743, 2.648, 20.15], [0.264, 7.348, 18.465], [9.381, 4.434, 22.118], [5.142, 4.067, 18.341], [3.02, 2.69, 22.402], [6.853, 0.937, 21.918], [8.074, 7.926, 18.236], [5.605, 4.439, 23.506], [1.176, 2.166, 13.57], [6.851, 4.439, 21.919], [5.56, 9.677, 20.119], [1.603, 0.94, 21.917], [9.382, 7.937, 22.115], [6.552, 7.94, 19.75], [8.127, 6.162, 20.222], [0.676, 3.792, 14.417], [6.88, 0.751, 19.795], [2.92, 2.576, 20.334], [4.132, 7.94, 22.115], [9.713, 9.685, 23.929], [1.316, 8.047, 16.527], [8.098, 9.61, 20.229], [6.393, 4.561, 19.828], [-0.038, 4.624, 18.251], [3.028, 5.568, 13.887], [8.187, 0.811, 15.327], [8.193, 1.664, 13.208], [4.552, 4.472, 15.517], [8.392, 7.432, 14.572], [1.581, 7.063, 13.329], [0.393, 9.789, 19.687], [7.772, 4.467, 18.34], [6.556, 2.548, 15.98], [0.318, 0.893, 14.831], [10.254, 9.32, 16.724], [7.116, 9.18, 15.404], [4.375, 10.184, 16.424], [6.181, 6.445, 15.172], [4.368, 1.998, 16.479], [2.379, 4.387, 19.157], [1.47, 8.89, 14.672], [5.262, 8.314, 15.96], [5.362, 5.518, 13.446], [6.542, 4.567, 16.495]]}, "notes_on_the_results": {"known_limit": "Where our DFT code holds a lanthanide's 4f shell in the core, it uses pslibrary's PAW files with an added f projector. That projector was set by agreement with VASP, so a repeat in VASP isn't wholly independent. "}, "run_times": ["melt and quench of 2 cells with the learned potential PET-MAD, 64 runs (164 atoms): 2,121 to 5,505 s each on 4 vCPUs (AMD EPYC, Intel Xeon).", "r²SCAN relaxation in our DFT code, 128 runs (164 atoms): 119 to 1,366 s each on 16 vCPUs (AMD EPYC, Intel Xeon).", "HSE06 single point in our DFT code, 4 runs (164 atoms): 464 to 1,400 s each on 16 vCPUs (AMD EPYC, Intel Xeon)."]}